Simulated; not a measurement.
{"formula": "C13H15BrO3", "space_group": "P2_1", "property": "refractive index and optical absorption", "method": {"name": "r²SCAN+rVV10 by independent particles, moved to HSE06's gap, without excitons, local fields, phonons or spin–orbit coupling", "program": "dft", "known_error": "In our tests on three crystals of molecules or rare-gas atoms the refractive index was 6 to 9% too high, partly because their relaxed cells are denser than the measured ones."}, "notes": ["The onsets rest on HSE06's gap, which is too narrow in such crystals, and leave out excitons, which lower a real edge and so take back much of that error, or reverse it. In our two tests, that gap lay 0.3 and 0.4 eV above the measured edge of absorption.", "Coordinates of k are in the reciprocal axes of the conventional cell.", "The remaining notes are on the crystal's structure and ground state.", "In a crystal of molecules, the gap in r²SCAN+rVV10 was typically 35 to 45% narrower than by G₀W₀ in our tests."], "caution": "The crystal's structure or ground state is in some doubt; see the notes after the results.", "structure": {"cell": {"a": 11.331, "b": 4.719, "c": 12.423, "beta": 111.35}, "sites": [["C", "2a", 0.0803, -0.0796, 0.2312], ["C", "2a", 0.1967, 0.064, 0.2278], ["C", "2a", 0.226, 0, 0.1221], ["C", "2a", 0.2023, 0.1912, 0.7634], ["C", "2a", 0.2257, 0.1135, 0.6644], ["C", "2a", 0.2554, 0.3137, 0.4209], ["C", "2a", 0.2713, 0.2357, 0.3103], ["C", "2a", 0.2817, 0.3925, 0.8323], ["C", "2a", 0.3241, 0.225, 0.6357], ["C", "2a", 0.3432, 0.1441, 0.5253], ["C", "2a", 0.3811, 0.5062, 0.8066], ["C", "2a", 0.3794, 0.7094, 0.9692], ["C", "2a", 0.4052, 0.4259, 0.7103], ["H", "2a", 0.0027, 0.4827, 0.8439], ["H", "2a", 0.09, 0.6901, 0.2253], ["H", "2a", 0.0606, -0.0346, 0.309], ["H", "2a", 0.1468, 0.0599, 0.0434], ["H", "2a", 0.1258, 0.0976, 0.7837], ["H", "2a", 0.158, 0.285, 0.4162], ["H", "2a", 0.24, 0.7716, 0.1159], ["H", "2a", 0.3104, 0.112, 0.1226], ["H", "2a", 0.2775, 0.5386, 0.4391], ["H", "2a", 0.3201, 0.9192, 0.5089], ["H", "2a", 0.3529, 0.33, 0.2975], ["H", "2a", 0.3368, 0.9195, 0.9608], ["H", "2a", 0.4427, 0.6649, 0.0575], ["H", "2a", 0.4848, 0.5102, 0.6917], ["H", "2a", 0.4871, 0.3635, 0.5123], ["O", "2a", 0.2813, 0.4988, 0.9342], ["O", "2a", 0.4486, 0.6886, 0.8927], ["O", "2a", 0.4724, 0.172, 0.5369], ["Br", "2a", 0.1122, 0.8389, 0.5686]], "relaxed_in": "r²SCAN+rVV10", "starting_structure": "a measured one from the Crystallography Open Database"}, "values": {"refractive_index_at_long_wavelengths": 1.71, "electronic_permittivity": 2.93, "refractive_index_at_589_nm": 1.75, "refractive_index_at_589_nm_by_polarisation": {"along b": 1.72, "at 9° from a": 1.72, "nearly perpendicular to the ab plane": 1.81}, "birefringence_at_long_wavelengths": 0.082, "birefringence_at_589_nm": 0.095, "abbe_number": 25, "onset_of_direct_absorption_at_1_per_μm_eV": 4.43, "onset_above_band_gap_eV": 0.07, "onset_of_direct_absorption_at_10_per_μm_eV": 4.46, "direct_absorption_at_589_nm_per_μm": 0, "efficiency_of_an_ideal_solar_cell_0.5_μm_thick_by_direct_absorption_percent": 0.0}, "ground_state": {"method": "r²SCAN+rVV10", "program": "dft", "energy_above_hull_meV_per_atom": 226, "magnetic_order": "none"}, "notes_on_the_results": {"notes": ["Every transition is moved up by 0.86 eV, which makes the least direct gap 4.43 eV, as in HSE06. The band gap in HSE06 is 4.35 eV, and without phonons nothing is absorbed between the two.", "The transition across r²SCAN+rVV10's least direct gap, at the zone-boundary point k = (0.5, 0, 0), is weak: its Kane energy 2|p|²/m is 0.67 eV, as a mean over polarisations. The first transition at that point whose mean Kane energy is 1 eV or more lies 0.32 eV higher. But absorption is strong just above that gap, so the transition across the least direct gap doesn't describe the edge.", "Some polarisation reaches 1 per μm at 4.43 eV, and at 4.68 eV all of them do, a spread of 0.26 eV. The first polarisation lies nearly perpendicular to the ab plane and the last at 6° from a, 79° apart.", "Up to 11 eV, the mean ε₂, smoothed by 0.1 eV, has peaks of 2.8 at 4.8 eV, 3.7 at 6.4 eV and 2.4 at 10.1 eV.", "The remaining notes are on the crystal's structure and ground state.", "The crystal's relaxation moved far from the starting structure.", "Its volume ends 7% smaller than in the measured structure from which it began. The calculation leaves out thermal and zero-point expansion."]}, "run_times": {"this_property": ["HSE06 single point with band energies (64 atoms, 12 k-points, bands at 9 k-points): 45 s on 16 vCPUs (AMD EPYC).", "r²SCAN+rVV10 single point with independent-particle optics (64 atoms, 32 k-points, 16-point k-mesh for the optics, 244 bands, k·p interpolation between the k-points): 29 s on 16 vCPUs (AMD EPYC).", "r²SCAN+rVV10 single point with independent-particle optics (64 atoms, 32 k-points, 1 k-point for the optics, 96 empty bands): 54 s on 16 vCPUs (Intel Xeon).", "Together these used 34 vCPU-minutes."]}}